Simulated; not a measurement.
{"formula": "LiGdPo2", "space_group": "R-3m", "property": "Bader charges", "method": {"name": "r²SCAN+rVV10, with Bader's analysis of the density", "program": "our DFT code", "known_error": "In our tests on over 100 crystals, our DFT code's and VASP's mean charges of an element differed by 0.01 e in the median, and by about 0.3 e at most, in perchlorates, where our DFT code's match a calculation with all the electrons."}, "notes": ["A Bader charge is not an oxidation state: in a salt it's usually smaller, and in an alloy it also counts how the atoms share the space.", "Our own script averages the atoms' charges, and gives any maximum of the density on a bond between two like atoms of a non-metal or metalloid to those atoms.", "The values leave out spin–orbit coupling.", "The remaining notes are on the crystal's structure and ground state.", "Nearly all the compounds of Po from which the hull is built are copies of like elements' compounds, so a missing competing phase is likelier than usual.", "The ground state's two gaps alone don't show whether spin–orbit coupling has inverted the bands.", "Without spin–orbit coupling, the gap in r²SCAN+rVV10 of a compound of Pb, Bi or Po can be far wider than the real one, as it is in PbTe and Bi₂Te₃.", "With spin–orbit coupling a gap in r²SCAN+rVV10 is usually too narrow, unless the bands are inverted, so it needn't be nearer the real one than the gap without.", "r²SCAN+rVV10 can choose the wrong magnetic order, or give one to a crystal that really has none."], "values": {"mean_charges_e": {"Li": 0.9, "Gd": 1.68, "Po": -1.29}, "mean_basin_volumes_Å3": {"Li": 4.4, "Gd": 19.6, "Po": 49.9}}, "structure": {"cell": {"a": 4.455, "c": 21.618}, "sites": [["Li", "3a", 0, 0, 0], ["Gd", "3b", 0, 0, 0.5], ["Po", "6c", 0, 0, 0.2532]], "relaxed_in": "r²SCAN+rVV10", "starting_structure": "a guess, made by putting other elements into another crystal's structure, with its cell estimated from like compounds, by learned potentials and a fit to DFT's volumes"}, "ground_state": {"method": "r²SCAN+rVV10", "program": "our DFT code", "energy_above_hull_meV_per_atom": 0, "magnetic_order": "antiferromagnetic"}, "run_times": {"this_property": ["Our DFT code, r²SCAN+rVV10 single point with Bader charges (8 atoms, 196 k-points, spin-polarised): 25 s on 16 vCPUs (Intel Xeon)."]}}